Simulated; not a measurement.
{"formula": "TiS3", "space_group": "P2_1/m", "property": "the electronic and static permittivities, Born charges and optical vibrations at Γ", "method": {"name": "the dielectric response, starting from the crystal as relaxed in revPBE", "program": "our DFT code", "run_in": "revPBE", "as_run": ["Our DFT code calculated the response to a field and the vibrations at Γ by perturbation theory in revPBE, for the relaxed crystal. The k-mesh may be coarse for the vibrations. It wasn't refined further, since a small error in their forces would change the static permittivity by under 4%."], "by_quantity": ["birefringence: revPBE, of the electrons alone, at long wavelengths; in size", "refractive index: revPBE, of the electrons alone, at long wavelengths"], "in_general": "Perturbation theory gives the electronic permittivity and, except in most magnets, the Born charges. Where it can't take the ground state's functional, another stands in. Harmonic vibrations give the ions' part. Against measurements, r²SCAN's electronic permittivity was typically 5% off (HSE06's 2%), at worst 31% high or 66% low, and the top frequency 3%. Across 120 crystals, r²SCAN's static permittivity was typically 4% off below 20, and 21% above. Our DFT code gives the electrons' response and force constants. A repeat uses VASP. Our own scripts take slopes where runs give only forces or Berry phases, impose symmetry and sum rules, find the modes, and apply Gonze and Lee's formulas.", "caveats": ["In our tests r²SCAN's ε∞ was 7% above measurement in GaAs, but 29% in Cu₂O, whose band edge has d states."]}, "notes": ["Our DFT code calculated the response to a field and the vibrations at Γ by perturbation theory in revPBE, for the relaxed crystal. The k-mesh may be coarse for the vibrations. It wasn't refined further, since a small error in their forces would change the static permittivity by under 4%."], "caution": "Some of these results are doubtful; see the notes after them.", "values": {"electronic_permittivity": 7.34, "static_permittivity": 11.1, "refractive_index": 2.71, "birefringence": 1.64, "lowest_optical_vibration_at_Γ_in_cm⁻¹": 69, "highest_vibration_at_Γ_without_the_longitudinal_shift_in_cm⁻¹": 550, "highest_vibration_at_Γ_with_the_longitudinal_shift_in_cm⁻¹": 551}, "structure": {"cell": {"a": 5.113, "b": 3.444, "c": 11.344, "beta": 90.36}, "sites": [["Ti", "2e", 0.2483, 0.25, 0.3819], ["S", "2e", -0.0458, 0.25, 0.7516], ["S", "2e", 0.5528, 0.25, 0.7516], ["S", "2e", 0.7495, 0.25, 0.4614]], "relaxed_in": "revPBE", "starting_structure": "a measured one from the Crystallography Open Database"}, "notes_on_the_results": {"notes": ["Electronic permittivity ε∞, with the ions held: 11.14 along b, and from 2.88 to 8.00 in the plane of a and c, with a mean of 7.34. Well below the gap and above the vibrations, the mean gives a refractive index of 2.710, and the birefringence is 1.640. Light that passes straight through the layers has indices of 2.829 and 3.338, which differ by 0.509. In revPBE, whose gaps are usually too narrow, the least direct gap is only 0.30 eV, so the index and the figures that follow from it may be too large. In our tests r²SCAN's ε∞ was 7% above measurement in GaAs, but 29% in Cu₂O, whose band edge has d states.", "Born charges in e, as means over directions: Ti +2.92 (principal values +0.66, +2.14 and +5.97), S1 −0.63 (principal values −1.54, −0.47 and +0.13), S2 −0.63 (principal values −1.54, −0.47 and +0.13), S3 −1.67 (principal values −2.90, −1.75 and −0.35).", "Static permittivity, with the ions free and the cell held: 20.7 along b, and from 2.94 to 9.75 in the plane of a and c, with a mean of 11.1. For a field straight across the layers it is 2.94. Of the 3.77 that the ions add to the mean, 3.09 comes from the vibration at 246 cm⁻¹ (kinetic energy 67% Ti and 33% S) and 0.33 from that at 181 cm⁻¹ (97% S). The polar vibrations' mean frequency, weighted by what each adds and taken over inverse squares, is 239 cm⁻¹. That leaves out those under 181 cm⁻¹, which together add only 0.02.", "Optical vibrations at Γ, without the longitudinal shift, run from 69 to 550 cm⁻¹, and number 21. The lowest one's kinetic energy is 88% S and 12% Ti, and the highest one's 98% S. With the field that a long polar wave brings, the highest frequency in any direction is 551 cm⁻¹."], "on_the_method": {"caveats": ["In revPBE, whose gaps are usually too narrow, the least direct gap is only 0.30 eV, so the index and the figures that follow from it may be too large.", "Its layers, chains or molecules are all but unbound in this functional, so its volume probably depends on where the relaxation stopped."]}}, "run_times": {"this_calculation": ["Our DFT code, revPBE DFPT Γ-point phonons, permittivity and Born charges with their ground state (8 atoms, 192 k-points, further k-points of its own for the field's response): 54 s on 16 vCPUs (AMD EPYC)."]}}